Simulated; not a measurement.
{"formula": "Zn2TeSe", "space_group": "I-42d", "property": "shifts of the vibrations at Γ with pressure", "method": {"name": "harmonic modes at Γ, from force constants by displacements in r²SCAN+rVV10, in cells with 2% less and more volume, with the shape and atoms relaxed", "program": "The DFT code, with our own scripts for the modes and their slopes", "known_error": "In our tests on 14 insulators without moments, half of 62 measured slopes, all under 10 cm⁻¹ per GPa, were met within 0.4, and nine in ten within 1.1."}, "notes": ["A Grüneisen parameter is −d ln ν/d ln V, and a slope is that times the frequency over the bulk modulus, both at zero pressure and 0 K.", "In our tests, two codes' Grüneisen parameters differed by up to 0.15 for lines above 170 cm⁻¹, and mostly by up to 0.4 for those from 90 to 150, and none under 90 was compared. For a line near 90 cm⁻¹ that pressure softens fast, they were −5.9 and −4.4.", "Polar modes are taken at their transverse frequencies.", "The values leave out spin–orbit coupling.", "The remaining notes are on the crystal's structure and ground state.", "The gap in r²SCAN+rVV10 is typically 20 to 30% too narrow, by our tests.", "With spin–orbit coupling a gap in r²SCAN+rVV10 is usually too narrow, so it needn't be nearer the real one than the gap without."], "values": {"highest_mode_slope_cm-1_per_GPa": 7.2, "highest_mode_gruneisen_parameter": 1.99, "least_gruneisen_parameter_of_modes_from_50_cm-1": -1.4, "modes": [{"frequency_cm-1": 62, "symmetry": "E", "allowed_in": "Raman and infrared", "gruneisen_parameter": -1.4, "slope_cm-1_per_GPa": -1.4, "kinetic_energy_and_motion": "Zn 52%, Te 35%"}, {"frequency_cm-1": 77, "symmetry": "E", "allowed_in": "Raman and infrared", "gruneisen_parameter": -0.1, "slope_cm-1_per_GPa": -0.2, "kinetic_energy_and_motion": "Zn 63%, Se 21%, Te 15%"}, {"frequency_cm-1": 84, "symmetry": "B1", "allowed_in": "Raman", "gruneisen_parameter": -0.3, "slope_cm-1_per_GPa": -0.4, "kinetic_energy_and_motion": "Zn 49%, Te 38%"}, {"frequency_cm-1": 84, "symmetry": "B2", "allowed_in": "Raman and infrared", "gruneisen_parameter": -0.4, "slope_cm-1_per_GPa": -0.5, "kinetic_energy_and_motion": "Zn 53%, Te 24%, Se 23%"}, {"frequency_cm-1": 155, "symmetry": "E", "allowed_in": "Raman and infrared", "gruneisen_parameter": 1.4, "slope_cm-1_per_GPa": 3.7, "kinetic_energy_and_motion": "Te 54%, Se 36%; stretches Zn–Te"}, {"frequency_cm-1": 167, "symmetry": "B1", "allowed_in": "Raman", "gruneisen_parameter": 1.4, "slope_cm-1_per_GPa": 3.9, "kinetic_energy_and_motion": "Te 57%, Se 26%, Zn 17%; stretches Zn–Te"}, {"frequency_cm-1": 172, "symmetry": "A2", "allowed_in": "neither Raman nor infrared", "gruneisen_parameter": 1.2, "slope_cm-1_per_GPa": 3.5, "kinetic_energy_and_motion": "Zn 100%; stretches Zn–Te"}, {"frequency_cm-1": 172, "symmetry": "A1", "allowed_in": "Raman", "gruneisen_parameter": 1.27, "slope_cm-1_per_GPa": 3.7, "kinetic_energy_and_motion": "Zn 100%"}, {"frequency_cm-1": 182, "symmetry": "B2", "allowed_in": "Raman and infrared", "gruneisen_parameter": 1.69, "slope_cm-1_per_GPa": 5.2, "kinetic_energy_and_motion": "Zn 63%, Te 37%; stretches Zn–Te"}, {"frequency_cm-1": 184, "symmetry": "E", "allowed_in": "Raman and infrared", "gruneisen_parameter": 1.82, "slope_cm-1_per_GPa": 5.6, "kinetic_energy_and_motion": "Zn 53%, Te 46%; stretches Zn–Te"}, {"frequency_cm-1": 193, "symmetry": "A2", "allowed_in": "neither Raman nor infrared", "gruneisen_parameter": 1.22, "slope_cm-1_per_GPa": 4.0, "kinetic_energy_and_motion": "Zn 100%; stretches Zn–Se"}, {"frequency_cm-1": 197, "symmetry": "E", "allowed_in": "Raman and infrared", "gruneisen_parameter": 1.86, "slope_cm-1_per_GPa": 6.2, "kinetic_energy_and_motion": "Se 46%, Zn 46%; stretches Zn–Se"}, {"frequency_cm-1": 201, "symmetry": "B1", "allowed_in": "Raman", "gruneisen_parameter": 2.04, "slope_cm-1_per_GPa": 6.9, "kinetic_energy_and_motion": "Se 62%, Zn 34%; stretches Zn–Se"}, {"frequency_cm-1": 209, "symmetry": "B2", "allowed_in": "Raman and infrared", "gruneisen_parameter": 2.12, "slope_cm-1_per_GPa": 7.4, "kinetic_energy_and_motion": "Se 54%, Zn 45%; stretches Zn–Se"}, {"frequency_cm-1": 215, "symmetry": "E", "allowed_in": "Raman and infrared", "gruneisen_parameter": 1.99, "slope_cm-1_per_GPa": 7.2, "kinetic_energy_and_motion": "Se 59%, Zn 38%; stretches Zn–Se"}], "bulk_modulus_GPa": 59, "percent_change_of_axes_for_1_percent_of_volume": {"a": 0.34, "c": 0.32}}, "structure": {"cell": {"a": 5.861, "c": 11.712}, "sites": [["Zn", "8d", 0.274, 0.25, 0.125], ["Te", "4a", 0, 0, 0], ["Se", "4b", 0, 0, 0.5]], "relaxed_in": "r²SCAN+rVV10", "starting_structure": "a calculated one from the Alexandria database"}, "ground_state": {"method": "r²SCAN+rVV10", "program": "dft", "energy_above_hull_meV_per_atom": 14, "magnetic_order": "none"}, "notes_on_the_results": {"notes": ["A separate calculation of its harmonic spectrum, by frozen waves, found no imaginary mode at its own wavevectors.", "The remaining notes are on the crystal's structure and ground state.", "An estimate puts this formula's other structure higher. It rests on a stored DFT result in the DFT code's r²SCAN, shifted by a fit to the scale of the DFT code's r²SCAN+rVV10. Only the shift depends on a structure that a learned potential relaxed."]}, "run_times": {"this_property": ["r²SCAN+rVV10 relaxation in a fixed cell, 5 runs (8 atoms, 200 k-points): from 5 s to 8 s (both of those: 1 step) on 16 vCPUs (Intel Xeon), summing to 34 s.", "r²SCAN+rVV10 finite-difference Γ-point phonons with their ground state, 3 runs (8 atoms, 75 k-points): 38 to 50 s each on 16 vCPUs, summing to 2.1 min.", "Together these used 43 vCPU-minutes."]}}